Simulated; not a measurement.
{"formula": "Cs2SO4", "space_group": "Pnma", "property": "the phonon spectrum, its stability, and the vibrational entropy and zero-point energy", "method": {"name": "harmonic phonons, starting from the crystal as relaxed in r²SCAN", "program": "dft", "settings": {"functional": "PBEsol"}, "run_in": "PBEsol", "as_run": ["The crystal was first relaxed again in that method, from 20.29 to 19.83 Å³ per atom.", "The LO–TO splitting is from Born charges and ε∞ found by perturbation theory with PBEsol."], "by_quantity": ["standard entropy: PBEsol, harmonic, at 298 K, on the crystal relaxed again in that", "heat capacity: PBEsol, harmonic, at constant volume, at 298 K, on the crystal relaxed again in that", "highest phonon at Γ without LO–TO splitting: PBEsol, harmonic, on the crystal relaxed again in that"], "in_general": "Force constants come from frozen waves, after relaxing the crystal again if the functional is another, and the LO–TO splitting from Born charges. Anharmonicity is left out, so a structure that heat keeps stable can have imaginary modes. Soft modes depend strongly on the cell, and therefore on the functional. Nine in ten simple crystals' entropies lie within 6% of measured ones (76 tests; CRC Handbook; Robie and Hemingway, 1995). The DFT code gives the forces and Born charges. Our own scripts find the force constants and frequencies at the calculated wavevectors. phonopy interpolates between them, and the scripts sum over its modes."}, "notes": ["Harmonic phonons with PBEsol, by frozen waves at 8 distinct wavevectors, interpolated by phonopy from a superlattice that is at least 12 Å across. The crystal was first relaxed again in that method, from 20.29 to 19.83 Å³ per atom. The LO–TO splitting is from Born charges and ε∞ found by perturbation theory with PBEsol.", "Dispersion: every mode's frequency in cm⁻¹ along three lines from Γ, in the reciprocal axes of the conventional cell, up to the wave that doubles the primitive cell. A point with * is interpolated. At ζ = 0 the modes have the field of a long wave along that line."], "structure": {"cell": {"a": 8.279, "b": 6.259, "c": 10.961}, "sites": [["Cs", "4c", 0.0122, 0.25, 0.1983], ["Cs", "4c", 0.3263, 0.25, 0.9086], ["S", "4c", 0.2588, 0.25, 0.5828], ["O", "4c", 0.2027, 0.25, 0.4537], ["O", "4c", 0.4376, 0.25, 0.5881], ["O", "8d", 0.1949, 0.0561, 0.6449]], "relaxed_in": "r²SCAN", "starting_structure": "a measured one from the Crystallography Open Database"}, "values": {"has_no_imaginary_phonon_by_PBEsol": true, "lowest_optical_phonon_at_Γ_(negative_if_imaginary)_by_PBEsol_in_cm⁻¹": 36, "highest_phonon_at_Γ_without_the_LO_shift_by_PBEsol_in_cm⁻¹": 1111, "lowest_phonon_among_the_waves_that_double_the_cell_(negative_if_imaginary)_by_PBEsol_in_cm⁻¹": 24, "most_imaginary_phonon_(negative_or_0_if_there_is_none)_by_PBEsol_in_cm⁻¹": 0, "top_of_the_phonon_spectrum_by_PBEsol_in_cm⁻¹": 1128, "mean_phonon_frequency_by_PBEsol_in_cm⁻¹": 368, "ratio_of_the_lowest_phonon_gap's_upper_edge_to_its_lower_(1_if_there_is_no_gap)_by_PBEsol": 2.61, "zero-point_energy_by_PBEsol_in_meV_per_atom": 68.4, "vibrational_entropy_at_298_K_by_PBEsol_in_J/(K·mol_of_atoms)": 31.1, "harmonic_heat_capacity_at_298_K_by_PBEsol_in_J/(K·mol_of_atoms)": 18.5}, "notes_on_the_results": {"notes": ["Structure in PBEsol: {\"group\": \"Pnma\", \"cell\": {\"a\": 8.234, \"b\": 6.2, \"c\": 10.878}, \"sites\": [[\"Cs\", \"4c\", 0.012, 0.25, 0.1972], [\"Cs\", \"4c\", 0.3284, 0.25, 0.9085], [\"S\", \"4c\", 0.2599, 0.25, 0.5825], [\"O\", \"4c\", 0.2033, 0.25, 0.4516], [\"O\", \"4c\", 0.4406, 0.25, 0.5881], [\"O\", \"8d\", 0.1952, 0.0531, 0.6452]]} Neighbours: Cs1 has 9 O at 3.01 to 3.34 Å. Cs2 has 11 O at 3.15 to 3.61 Å [2 more O at 4.28 Å]. S has 4 O (1 at 1.49 and 3 at 1.50 Å). O1 has 1 S at 1.50 Å and 5 Cs at 3.01 to 3.44 Å. O2 has 1 S at 1.49 Å and 5 Cs at 3.16 to 3.61 Å. O3 has 1 S at 1.50 Å and 5 Cs at 3.06 to 3.31 Å. The shortest Cs–S distance is 3.55 Å.", "Stability: no mode is imaginary at the wavevectors that were calculated, and the interpolation finds none between them, though it can miss a weak instability to a uniform strain.", "At Γ the optical modes are at 36, 41, 45, 46, 46, 47, 51, 53, 53, 54, 55, 57, 57, 59, 60, 63, 65, 65, 69, 78, 79, 80, 80, 92, 92, 93, 97, 98, 98, 101, 102, 103, 103, 105, 106, 111, 112, 113, 114, 114, 116, 117, 120, 123, 134, 416, 419, 419, 421, 422, 423, 424, 424, 573, 574, 576, 576, 577, 578, 578, 579, 580, 581, 582, 587, 938, 938 (×2), 939, 1053, 1059, 1061, 1061, 1061, 1063, 1063, 1078, 1090, 1094, 1106 and 1111 cm⁻¹. That is without the field of a longitudinal wave, with which the highest is 1128 cm⁻¹. No mode elsewhere is higher.", "On the zone's boundary, where a wave doubles the cell, the lowest mode at each point is 24 cm⁻¹ at q = (0, 0, 1/2), 31 cm⁻¹ at q = (1/2, 0, 1/2), 31 cm⁻¹ at q = (1/2, 0, 0), 38 cm⁻¹ at q = (1/2, 1/2, 0), 39 cm⁻¹ at q = (0, 1/2, 0), 39 cm⁻¹ at q = (1/2, 1/2, 1/2) and 40 cm⁻¹ at q = (0, 1/2, 1/2). The softest has 77% of its kinetic energy on Cs and 16% on O, and moves the atoms mostly along a. Here q is in the reciprocal axes of the conventional cell.", "Branches, with each element's share of their kinetic energy: 48 from 0 to 159 cm⁻¹ (50% Cs, 42% O); 8 from 416 to 428 cm⁻¹ (100% O); 12 from 572 to 587 cm⁻¹ (79% O, 21% S); 4 from 938 to 939 cm⁻¹ (100% O); 12 from 1053 to 1128 cm⁻¹ (55% O, 45% S). The widest gap between them spans 351 cm⁻¹. The lowest gap runs from 159 to 416 cm⁻¹, and the frequency of its upper edge is 2.61 times that of its lower edge.", "The mean frequency is 368 cm⁻¹. By element it is 60 for Cs, 647 for S and 452 for O. At 298 K the root-mean-square displacement along one axis, averaged over all directions, is 0.152 Å for Cs, 0.125 Å for S and 0.168 Å for O.", "The zero-point energy is 68.4 meV per atom, and the vibrational free energy, with it, is 13 meV per atom at 298 K, −109 at 600 K and −324 at 1000 K. At 298 K the entropy is 31.1 and the heat capacity at constant volume 18.5 J/(K·mol of atoms), which is 74% of 3R. These leave out anharmonicity and thermal expansion.", "Along (ζ, 0, 0), ζ = 0: 0 (×3), 36, 41, 45, 46, 46, 47, 51, 53, 54, 55 (×2), 57, 57, 59, 60, 63, 65, 66, 69, 78, 79, 80, 80, 92, 92, 93, 97, 98, 98, 102, 103, 103, 105, 106, 111, 112, 113, 114, 114, 116, 117, 120, 123, 132, 157, 416, 419, 419, 421, 422, 423, 424, 424, 573, 574, 576, 577, 578, 578, 579, 580, 580, 582, 587, 587, 938, 938, 938, 939, 1053, 1059, 1061, 1061, 1061, 1063, 1063, 1090, 1094, 1105, 1111, 1128; ζ = 1/4*: 17, 17, 27, 37, 40, 42, 46 (×2), 47, 49, 50, 52, 54, 55, 56, 58, 59, 62, 63, 64, 68, 72, 73, 80, 80, 81, 91, 92 (×2), 95, 96, 98, 103, 103, 106, 106, 109, 110, 112 (×2), 114, 114, 117, 120, 121, 128, 130, 153, 417, 419, 420, 422, 422, 423, 423, 424, 573, 574, 575, 577, 577, 578, 578, 578, 581, 583, 586, 587, 938 (×2), 939 (×2), 1054, 1058, 1061, 1061, 1061, 1062, 1065, 1087, 1096, 1105, 1113, 1126; ζ = 1/2: 31 (×2), 32 (×2), 39 (×2), 47 (×2), 48 (×2), 52 (×2), 55 (×2), 56 (×2), 62 (×2), 62 (×2), 66 (×2), 80 (×2), 81 (×2), 92 (×2), 92 (×2), 95 (×2), 103 (×2), 108 (×2), 109 (×2), 113 (×2), 114 (×2), 118 (×2), 125 (×2), 142 (×2), 418 (×2), 421 (×2), 422 (×2), 423 (×2), 573 (×2), 575 (×2), 578 (×2), 578 (×2), 583 (×2), 586 (×2), 938 (×2), 938 (×2), 1055 (×2), 1061 (×2), 1062 (×2), 1074 (×2), 1104 (×2), 1120 (×2).", "Along (0, ζ, 0), ζ = 0: 0 (×3), 36, 41, 45, 46, 46, 47, 51, 53, 54, 54, 55, 57, 57, 59, 60, 63, 65, 67, 69, 78, 79, 80, 91, 92, 92, 93, 97, 98, 98, 101, 102, 103, 105, 105, 106, 111, 112, 113, 114, 116, 117, 120, 123, 134, 159, 416, 419, 419, 421, 422, 423, 424, 424, 573, 574, 576, 576, 577, 578, 579, 580, 581, 582, 585, 587, 938, 938 (×2), 939, 1053, 1059, 1061, 1061, 1063, 1063, 1078, 1090, 1094, 1106, 1111, 1115; ζ = 1/4*: 22, 23, 38, 40, 42, 45 (×2), 46, 48, 48, 53, 53, 55, 56 (×2), 57, 57, 64, 64 (×2), 64, 73, 78, 79, 81, 88, 93, 94, 94, 95, 98, 98 (×2), 103, 107, 108, 108, 109, 110, 113, 113, 115, 119, 119, 121, 122, 126, 152, 416, 418, 418, 420, 424, 425, 426, 426, 573, 573, 574, 575, 578, 579, 581, 581, 582 (×2), 585, 586, 938, 938 (×2), 938, 1053, 1056, 1059, 1062, 1066, 1067, 1081, 1090, 1090, 1101, 1104, 1114; ζ = 1/2: 39 (×2), 40 (×2), 45 (×2), 46 (×2), 50 (×2), 52 (×2), 53 (×2), 55 (×2), 64 (×2), 65 (×2), 70 (×2), 75 (×2), 84 (×2), 95 (×2), 96 (×2), 97 (×2), 99 (×2), 108 (×2), 112 (×4), 117 (×2), 118 (×2), 124 (×2), 134 (×2), 417 (×2), 418 (×2), 427 (×2), 428 (×2), 573 (×2), 576 (×2), 579 (×2), 580 (×2), 583 (×2), 584 (×2), 938 (×2), 938 (×2), 1055 (×2), 1057 (×2), 1070 (×2), 1084 (×2), 1093 (×2), 1107 (×2).", "Along (0, 0, ζ), ζ = 0: 0 (×3), 36, 41, 45, 46, 46, 47, 51, 53, 54, 54, 55, 57, 57, 59, 60, 63, 65, 65, 69, 78, 79, 80 (×2), 92, 93, 97, 97, 98, 101, 102, 103, 103, 105, 106, 109, 111, 112, 113, 114, 114, 117, 120, 123, 134, 158, 416, 419, 419, 421, 422, 423, 424, 424, 574, 576, 576, 577, 577, 578, 578, 579, 581, 582, 584, 587, 938 (×3), 939, 1053, 1061, 1061, 1061, 1063, 1063, 1078, 1090, 1094, 1106, 1111, 1111; ζ = 1/4*: 13 (×2), 23, 33, 36, 44, 47, 47, 48, 52, 52, 54, 55, 56, 57, 57, 57, 59, 61, 64, 64, 68, 78, 79, 80, 80, 92, 92, 97, 97, 99, 101, 102, 103, 103, 106, 106, 108, 110, 112, 113, 114, 115, 116, 119, 120, 140, 155, 416, 418, 420, 421, 422, 422, 424, 424, 574, 576, 576, 577, 577, 577, 578, 579, 581, 581, 585, 587, 938 (×2), 938, 939, 1054, 1060, 1061, 1061, 1061, 1063, 1080, 1087, 1097, 1106, 1110, 1111; ζ = 1/2: 24 (×2), 25 (×2), 43 (×2), 48 (×2), 49 (×2), 50 (×2), 56 (×2), 56 (×2), 60 (×2), 61 (×2), 64 (×2), 80 (×2), 80 (×2), 92 (×2), 97 (×2), 100 (×2), 103 (×2), 105 (×2), 109 (×2), 109 (×2), 114 (×2), 117 (×2), 117 (×2), 149 (×2), 417 (×2), 421 (×2), 422 (×2), 424 (×2), 575 (×2), 577 (×2), 577 (×2), 578 (×2), 581 (×2), 586 (×2), 938 (×2), 938 (×2), 1056 (×2), 1061 (×2), 1062 (×2), 1084 (×2), 1103 (×2), 1110 (×2)."]}, "run_times": {"this_calculation": ["PBEsol single point, 29 runs (28 atoms): from 12 s (24 k-points) to 32 s (32 k-points) on 4 vCPUs (AMD EPYC), summing to 14 min.", "PBEsol single point, 83 runs (56 atoms, 16 k-points): 12 to 34 s each on 16 vCPUs, summing to 24 min.", "PBEsol relaxation (28 atoms, 24 k-points, 6 steps): 18 s on 16 vCPUs (AMD EPYC).", "PBEsol single point with band energies (28 atoms, 24 k-points, bands at 43 k-points): 10 s on 16 vCPUs (AMD EPYC).", "PBEsol single point with band energies (28 atoms, 24 k-points, bands at 10 k-points): 18 s on 4 vCPUs (AMD EPYC).", "PBEsol DFPT permittivity and Born charges with their ground state (28 atoms, 24 k-points): 1.7 min on 16 vCPUs (AMD EPYC).", "phonopy, phonon spectrum and thermal properties from given force constants (28 atoms): 6 s on 4 vCPUs (AMD EPYC).", "phonopy, phonon dispersion from given force constants (28 atoms): 2 s on 4 vCPUs (AMD EPYC).", "Together these used 7.9 vCPU-hours."]}}